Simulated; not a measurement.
{"formula": "BaMnGeS4", "space_group": "Fdd2", "property": "refractive index and optical absorption", "method": {"name": "r²SCAN+rVV10 by independent particles, moved to HSE06's gap, without excitons, local fields, phonons or spin–orbit coupling", "program": "dft", "known_error": "We have no test on magnets, and in our tests on 54 other crystals with direct gaps over 1.2 eV, it missed the refractive index measured below the gap by 3% on average."}, "notes": ["In a magnet one shift for all transitions is crude, and those within an ion's own shell, which colour many such crystals, are missing.", "The onsets share the error of HSE06's gap. In our tests on eight chalcogenides of divalent manganese, HSE06 missed the measured gap by 0.3 eV on average, and was about 1 eV too narrow in the one oxide.", "The remaining notes are on the crystal's structure and ground state.", "Without a U, the gap in r²SCAN+rVV10 of a compound with moments on an open d shell can be several times too narrow.", "r²SCAN+rVV10 can choose the wrong magnetic order, or give one to a crystal that really has none."], "structure": {"cell": {"a": 21.155, "b": 21.721, "c": 12.515}, "sites": [["Ba", "8a", 0, 0, 0], ["Ba", "8a", 0, 0, 0.4917], ["Ba", "16b", 0.0029, 0.2487, 0.9958], ["Mn", "16b", 0.0757, 0.3743, 0.2852], ["Mn", "16b", 0.1112, 0.3764, 0.7528], ["Ge", "16b", 0.0684, 0.1252, 0.2069], ["Ge", "16b", 0.1114, 0.1252, 0.7479], ["S", "16b", 0.0264, 0.3749, 0.6293], ["S", "16b", 0.0309, 0.1239, 0.8602], ["S", "16b", 0.049, 0.1265, 0.38], ["S", "16b", 0.0521, 0.3753, 0.0999], ["S", "16b", 0.1181, 0.0459, 0.6355], ["S", "16b", 0.1174, 0.2056, 0.6379], ["S", "16b", 0.1199, 0.0446, 0.1399], ["S", "16b", 0.1204, 0.2047, 0.1376]], "relaxed_in": "r²SCAN+rVV10", "starting_structure": "a guess, made by putting other elements into another crystal's structure, and relaxing or resizing it with learned potentials"}, "values": {"refractive_index_at_long_wavelengths": 2.19, "electronic_permittivity": 4.77, "refractive_index_at_589_nm": 2.27, "refractive_index_at_589_nm_by_polarisation": {"along a": 2.28, "along b": 2.2, "along c": 2.33}, "birefringence_at_long_wavelengths": 0.112, "birefringence_at_589_nm": 0.134, "abbe_number": 18, "onset_of_direct_absorption_at_1_per_μm_eV": 3.37, "onset_above_band_gap_eV": 0.18, "onset_of_direct_absorption_at_10_per_μm_eV": 4.18, "direct_absorption_at_589_nm_per_μm": 0, "efficiency_of_an_ideal_solar_cell_0.5_μm_thick_by_direct_absorption_percent": 2.0}, "ground_state": {"method": "r²SCAN+rVV10", "program": "dft", "energy_above_hull_meV_per_atom": 0, "magnetic_order": "antiferromagnetic"}, "notes_on_the_results": {"notes": ["Every transition is moved up by 1.05 eV, which makes the least direct gap 3.19 eV, as in HSE06. That is also its band gap.", "The transition across r²SCAN+rVV10's least direct gap, at Γ, is weak: its Kane energy 2|p|²/m is 0.06 eV, as a mean over polarisations (0.00 along a, 0.17 along b and 0.00 along c). The first transition at that point whose mean Kane energy is 1 eV or more lies 1.46 eV higher.", "Some polarisation reaches 1 per μm at 3.30 eV, and at 3.46 eV all of them do, a spread of 0.16 eV. By axis, it is first reached at 3.46 eV along a, 3.30 eV along b and 3.36 eV along c.", "Up to 10 eV, the mean ε₂, smoothed by 0.1 eV, has peaks of 0.77 at 3.6 eV and 8.0 at 7.9 eV.", "Sunlight (AM1.5G) offers 1.1 mA/cm² above the band gap of 3.19 eV, of which a film 500 nm thick on a mirror, with no reflection at its front, absorbs 0.8. With only the radiative loss of a perfect absorber with that gap, a film's efficiency would be 2.0%."]}, "run_times": {"this_property": ["HSE06 single point (56 atoms, 4 k-points, spin-polarised): 2.0 min on 32 vCPUs (Intel Xeon).", "r²SCAN+rVV10 single point with independent-particle optics (56 atoms, 3×3×3 k-mesh, 590 bands, k·p interpolation between the k-points, spin-polarised): 7.1 min on 16 vCPUs (AMD EPYC).", "r²SCAN+rVV10 single point with independent-particle optics (56 atoms, 3×3×3 k-mesh, 1 k-point for the optics, 177 empty bands, spin-polarised): 5.6 min on 16 vCPUs (AMD EPYC).", "Together these used 4.5 vCPU-hours."]}}